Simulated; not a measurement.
{"formula": "Ba8AuAs5", "space_group": "I-4", "property": "band gap", "method": {"name": "HSE06, without phonons or spin–orbit coupling, but for the values that name the coupling", "program": "dft", "known_error": "In our tests on 150 semiconductors to which it gave 1 to 4 eV, HSE06 missed the measured gap by 0.3 eV on average, and was up to about 1 eV too narrow in ionic ones."}, "notes": ["HSE06's band edges were sought on its k-mesh, at points where the ground state's bands lie at or near their edges, and where its own levels pointed to a narrower gap. So a place that symmetry doesn't fix is usually taken from those bands, and is only rough.", "The change that spin–orbit coupling makes to the gap is from HSE06 made self-consistent with it.", "In our tests on 16 gaps under 4 eV, HSE06 with the coupling was 0.2 eV narrower than measured on average, and it can be 1 eV narrower in an ionic crystal.", "Coordinates of k are in the reciprocal axes of the conventional cell."], "values": {"band_gap_eV": 1.39, "gap_type": "indirect", "valence_top_at": "Γ", "conduction_bottom_at": "zone-boundary point k = (0.5, 0.5, 0.5)", "least_direct_gap_eV": 1.46, "least_direct_gap_at": "near k = (0.5, 0.17, 0.5)", "band_gap_with_spin_orbit_eV": 1.15, "least_direct_gap_with_spin_orbit_eV": 1.27}, "structure": {"cell": {"a": 9.951, "c": 9.873}, "sites": [["Ba", "8g", 0.0687, 0.1861, 0.3129], ["Ba", "8g", 0.0776, 0.3315, 0.9444], ["Au", "2a", 0, 0, 0], ["As", "2c", 0, 0.5, 0.25], ["As", "8g", 0.13, 0.2536, 0.6265]], "relaxed_in": "r²SCAN+rVV10", "starting_structure": "a calculated one from the Alexandria database"}, "ground_state": {"method": "r²SCAN+rVV10", "program": "dft", "energy_above_hull_meV_per_atom": 0, "band_gap_eV": 1.07, "band_gap_with_spin_orbit_eV": 0.82, "magnetic_order": "none"}, "run_times": {"this_property": ["HSE06 single point with band energies, 2 runs (14 atoms, bands at 3 k-points): 20 s (2×2×2 k-mesh) and 53 s (32 k-points) on 16 vCPUs (AMD EPYC).", "HSE06+SOC single point with band energies (14 atoms, 2×2×2 k-mesh, bands at 3 k-points): 2.2 min on 32 vCPUs (AMD EPYC).", "Together these used 91 vCPU-minutes."]}}